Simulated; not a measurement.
{"material": "Re on c-BN(001)", "family": "contacts to nitride semiconductors", "design": {"semiconductor": "c-BN", "face": "(001)", "contact": "Re"}, "name": "Re on c-BN(001)", "semiconductor": "c-BN", "semiconductor_face": "(001)", "contact": "Re", "contact_structure": "hcp", "contact_space_group": "P6_3/mmc", "spin": "none, so any magnetic order is left out", "terminating_element": null, "segregated_element": null, "method": "Periodic cells of alternating semiconductor and contact, each with two interfaces and its own orientation of the contact, which takes the strain. The learned potential PET-MAD chose each cell's endings and arrangement. Our DFT code then relaxed all but the semiconductor's middle in r²SCAN (PAW, 480 eV). A barrier joins r²SCAN's Fermi level to the bulk's HSE06 band edges through the electrostatic potential in that middle, with spin–orbit coupling in the valence edge. It and the interface energy are means of the cell's two interfaces. The interface energy is against the bulk semiconductor and the strained contact, whose strain energy is the learned potential's, at the chemical potentials given, which are in the middle of any range that is left free, and against the pure element for any added atoms. That with no reservoir has each cell at the potentials that favour it least, of those that the two crystals allow. A relaxation has settled once its forces are under 0.12 eV/Å and the next step promises under 0.03 eV, or once they are under 0.35 eV/Å and two steps have gained under 0.03 eV.", "check_against_measurements": {"summary": "This method failed its comparison with measurements on such contacts. Against published electron barriers of 13 contacts on GaN and AlN, it was 1.16 eV off (root mean square), though studies of n-type and p-type layers differ by more than that among themselves. Within one study, the difference between two contacts was 1.00 eV off, which is worse than the 0.42 eV of predicting none. AlGaN₂, BN, most compounds and interface energies are unchecked. That comparison came before the search was made to favour stoichiometric faces, and a rerun of most of its cases was still worse than predicting none. The calculated gaps of GaN and AlN are 3.15 and 5.61 eV, against a measured 3.43 (Liu et al., MRS Proceedings) and 6.02 (Physical Review B 82, 075208, 2010). So these values are this method's, and aren't known to be a real contact's.", "properties": {}}, "notes": ["every interface is clean and at 0 K; the search lets the outer 3 to 4 Å of each crystal mix, which for a reactive metal can take up most or all of the contact, as that may be only 11 Å thick", "the search is short and can miss the lowest arrangement, and the barriers have no image lowering or band bending", "the k-mesh is shifted to leave out the zone's centre, so states at a band's very edge aren't sampled; a negative barrier means that the Fermi level lies in the band, and its size is rough", "VASP supplied the band edges' small steps from the k-mesh to the true extrema, and the spin–orbit shift", "in choosing the cells, any more or less N than a stoichiometric face has was priced at whichever end of the semiconductor's range of chemical potentials favours it least"], "electron_barrier_eV": 3.23, "hole_barrier_eV": 2.55, "hse06_band_gap_eV": 5.78, "interface_energy_J_per_m2": 4.52, "interface_energy_with_no_reservoir_J_per_m2": 4.52, "values_are": "means over the cells", "cells_without_a_result": 0, "barrier_standard_error_eV": 0.19, "barrier_standard_error_is": "from the 0.27 eV by which such a contact's cells usually scatter", "chemical_potentials_against_the_elements_eV": {"B": -1.32, "N": -1.32, "Re": 0.0}, "cells": [{"contact_face": "(10-11)", "contact_strains_percent": [-1.8, -4.7], "area_angstrom2": 52.2, "formula": "B81N81Re48", "electron_barrier_eV": 3.31, "hole_barrier_eV": 2.48, "interface_energy_J_per_m2": 4.57, "rough_electron_barriers_at_the_semiconductors_upper_and_lower_faces_from_the_field_in_its_middle_eV": [3.21, 3.4], "k_mesh": [6, 4, 1], "largest_force_eV_per_angstrom": 0.319, "relaxation_settled": true, "thickest_mixed_layer_angstrom": 0.0, "contact_atoms": 48, "contact_atoms_over_3.6_angstrom_from_the_semiconductors": 31, "structure_from_the_learned_potential": {"lattice_angstrom": [[-5.11, 0.0, 0.0], [-2.555, -10.22, 0.0], [2.073, 2.075, 31.855]], "species": ["Re", "Re", "Re", "Re", "Re", "Re", "Re", "Re", "Re", "Re", "Re", "Re", "Re", "Re", "Re", "Re", "B", "N", "N", "N", "N", "N", "B", "B", "B", "B", "B", "B", "B", "B", "N", "N", "N", "N", "N", "N", "N", "N", "B", "B", "B", "B", "B", "B", "B", "B", "N", "N", "N", "N", "N", "N", "N", "N", "B", "B", "B", "B", "B", "B", "B", "B", "N", "N", "N", "N", "N", "N", "N", "N", "B", "B", "B", "B", "B", "B", "B", "B", "N", "N", "N", "N", "N", "N", "N", "N", "B", "B", "B", "B", "B", "B", "B", "B", "N", "N", "N", "N", "N", "N", "N", "N", "B", "B", "B", "B", "B", "B", "B", "B", "N", "N", "N", "N", "N", "N", "N", "N", "B", "B", "B", "B", "B", "B", "B", "B", "N", "N", "N", "N", "N", "N", "N", "N", "B", "B", "B", "B", "B", "B", "B", "B", "N", "N", "N", "N", "N", "N", "N", "N", "B", "B", "B", "B", "B", "B", "B", "B", "N", "N", "N", "N", "N", "N", "N", "N", "B", "B", "B", "B", "B", "B", "B", "B", "N", "N", "N", "N", "Re", "Re", "Re", "Re", "Re", "Re", "Re", "Re", "Re", "Re", "Re", "Re", "Re", "Re", "Re", "Re", "Re", "Re", "Re", "Re", "Re", "Re", "Re", "Re", "Re", "Re", "Re", "Re", "Re", "Re", "Re", "Re"], "cartesian_positions_angstrom": [[-3.84, -7.578, -13.899], [-4.49, -4.999, -13.82], [-5.232, -2.44, -13.766], [-3.205, -10.149, -13.78], [-6.377, -6.897, -13.56], [-5.744, -9.451, -13.54], [-1.946, -4.298, -13.529], [-2.7, -1.735, -13.472], [-2.968, -6.031, -11.842], [-2.458, -8.632, -11.84], [-3.806, -3.322, -11.628], [-4.961, -7.845, -11.446], [-5.512, -5.307, -11.431], [-1.304, -2.896, -11.34], [-2.556, -0.668, -10.949], [-5.002, -0.813, -10.918], [-2.531, -4.484, -10.156], [-5.093, -3.849, -9.943], [-2.534, -9.137, -9.865], [-5.082, -9.108, -9.842], [-5.173, -6.492, -9.84], [-2.621, -6.064, -9.819], [-1.234, -1.216, -9.048], [-3.863, -3.855, -9.04], [-3.824, -1.217, -9.026], [-1.226, -3.852, -9.014], [-6.383, -8.986, -9.005], [-3.807, -8.982, -9.004], [-6.433, -6.4, -9.002], [-3.883, -6.366, -8.987], [-3.801, -2.539, -8.208], [-1.27, -2.536, -8.188], [-3.827, -7.673, -8.115], [-6.426, -7.683, -8.115], [-6.369, -5.104, -8.073], [-3.88, -5.092, -8.067], [-1.261, -0.013, -8.071], [-3.814, -0.017, -8.068], [-2.543, -2.546, -7.247], [-5.093, -2.547, -7.236], [-5.12, -7.672, -7.221], [-2.565, -5.099, -7.2], [-2.565, -7.677, -7.206], [-2.542, -0.012, -7.182], [-5.096, -0.016, -7.181], [-5.118, -5.1, -7.168], [-5.105, -1.297, -6.308], [-2.558, -3.812, -6.321], [-5.107, -8.945, -6.306], [-2.548, -1.296, -6.31], [-5.111, -3.809, -6.308], [-2.563, -6.388, -6.308], [-5.114, -6.395, -6.3], [-2.556, -8.951, -6.3], [-3.827, -1.286, -5.408], [-1.276, -1.286, -5.404], [-3.834, -3.822, -5.408], [-6.392, -6.393, -5.408], [-6.386, -8.942, -5.408], [-1.277, -3.823, -5.411], [-3.829, -8.942, -5.406], [-3.835, -6.394, -5.404], [-1.277, -5.11, -4.517], [-1.277, -0.002, -4.512], [-3.832, -0.003, -4.514], [-3.834, -5.11, -4.515], [-6.389, -7.668, -4.504], [-3.832, -7.668, -4.501], [-3.83, -2.553, -4.504], [-1.28, -2.557, -4.503], [-5.11, -10.223, -3.612], [-5.11, -7.664, -3.607], [-5.111, -5.105, -3.613], [-2.554, -10.223, -3.612], [-2.553, -7.664, -3.605], [-2.554, -5.108, -3.614], [-2.555, -2.554, -3.6], [-5.109, -2.557, -3.603], [-5.11, -8.942, -2.71], [-5.11, -6.387, -2.71], [-5.11, -3.832, -2.71], [-2.555, -8.942, -2.71], [-2.555, -6.387, -2.71], [-2.555, -3.832, -2.71], [-2.555, -1.278, -2.71], [-5.11, -1.278, -2.71], [-1.278, -1.278, -1.807], [-3.832, -8.942, -1.807], [-3.832, -6.387, -1.807], [-3.832, -1.278, -1.807], [-6.387, -8.942, -1.807], [-6.387, -6.387, -1.807], [-1.278, -3.832, -1.807], [-3.832, -3.832, -1.807], [-1.278, 0.0, -0.903], [-3.832, -7.665, -0.903], [-3.832, -5.11, -0.903], [-3.832, 0.0, -0.903], [-6.387, -7.665, -0.903], [-6.387, -5.11, -0.903], [-1.278, -2.555, -0.903], [-3.832, -2.555, -0.903], [-5.11, -2.555, 0.0], [0.0, 0.0, 0.0], [-2.555, -7.665, 0.0], [-2.555, -2.555, 0.0], [-2.555, 0.0, 0.0], [-5.11, -7.665, 0.0], [-5.11, -5.11, 0.0], [-2.555, -5.11, 0.0], [-5.11, -1.278, 0.903], [-2.555, -8.942, 0.903], [-2.555, -6.387, 0.903], [-2.555, -1.278, 0.903], [-5.11, -8.942, 0.903], [-5.11, -6.387, 0.903], [-5.11, -3.832, 0.903], [-2.555, -3.832, 0.903], [-3.832, -3.832, 1.807], [-3.832, -1.278, 1.807], [-6.387, -8.942, 1.807], [-1.278, -3.832, 1.807], [-1.278, -1.278, 1.807], [-3.832, -8.942, 1.807], [-3.832, -6.387, 1.807], [-6.387, -6.387, 1.807], [-3.832, -2.555, 2.71], [-3.832, 0.0, 2.71], [-6.387, -7.665, 2.71], [-1.278, -2.555, 2.71], [-1.278, 0.0, 2.71], [-3.832, -7.665, 2.71], [-3.832, -5.11, 2.71], [-6.387, -5.11, 2.71], [-2.562, -5.116, 3.612], [-2.557, -2.56, 3.601], [-2.554, 0.004, 3.594], [-5.098, -5.101, 3.61], [-5.106, -2.559, 3.613], [-0.004, 0.003, 3.607], [-2.558, -7.668, 3.618], [-5.106, -7.661, 3.6], [-2.558, -1.279, 4.492], [-5.115, -8.937, 4.495], [-5.109, -1.279, 4.506], [-2.57, -8.944, 4.516], [-5.101, -6.376, 4.522], [-2.559, -3.842, 4.518], [-5.096, -3.833, 4.54], [-2.564, -6.389, 4.535], [-1.282, -1.259, 5.384], [-3.832, -1.274, 5.386], [-6.386, -8.958, 5.391], [-6.371, -6.404, 5.397], [-3.857, -8.939, 5.408], [-1.281, -3.818, 5.409], [-3.842, -6.407, 5.44], [-3.813, -3.827, 5.448], [-6.377, -7.68, 6.272], [-1.292, -2.545, 6.288], [-3.863, -10.193, 6.291], [-3.834, -0.034, 6.288], [-6.372, -5.09, 6.335], [-3.808, -2.527, 6.345], [-3.868, -7.68, 6.364], [-3.812, -5.116, 6.397], [-2.512, -5.333, 7.12], [-2.53, -2.33, 7.179], [-2.586, -10.215, 7.188], [-2.53, -7.715, 7.185], [-5.132, -2.513, 7.218], [-2.574, -0.057, 7.22], [-5.162, -7.679, 7.251], [-5.1, -5.078, 7.333], [-2.373, -8.958, 8.009], [-5.339, -1.242, 8.021], [-2.396, -6.449, 8.025], [-5.114, -3.754, 8.086], [-2.121, -1.386, 9.11], [-5.593, -9.128, 9.165], [-5.74, -6.57, 9.194], [-1.467, -4.005, 9.464], [-3.869, -3.368, 9.721], [-3.254, -5.919, 9.804], [-2.984, -8.555, 9.881], [-4.76, -0.897, 9.902], [-5.254, -5.067, 11.478], [-0.835, -2.516, 11.517], [-4.056, -10.166, 11.552], [-4.737, -7.609, 11.552], [-2.128, -6.92, 11.877], [-3.358, -1.81, 11.882], [-6.579, -9.465, 11.89], [-2.742, -4.371, 11.94], [-5.191, -0.944, 13.708], [-3.294, -8.611, 13.685], [-4.558, -3.499, 13.688], [-3.913, -6.062, 13.712], [-2.654, -0.256, 14.063], [-5.853, -7.937, 14.054], [-2.001, -2.802, 14.044], [-6.453, -5.371, 14.022], [-3.818, -1.941, 15.883], [-7.044, -9.62, 15.869], [-3.165, -4.498, 15.832], [-2.531, -7.068, 15.875], [-1.277, -1.24, 16.225], [-4.485, -8.922, 16.19], [-5.724, -3.802, 16.17], [-5.079, -6.374, 16.194]]}, "structure_relaxed_in_r2scan": {"lattice_angstrom": [[-5.11, 0.0, 0.0], [-2.555, -10.22, 0.0], [2.225, 2.022, 31.976]], "species": ["Re", "Re", "Re", "Re", "Re", "Re", "Re", "Re", "Re", "Re", "Re", "Re", "Re", "Re", "Re", "Re", "B", "N", "N", "N", "N", "N", "B", "B", "B", "B", "B", "B", "B", "B", "N", "N", "N", "N", "N", "N", "N", "N", "B", "B", "B", "B", "B", "B", "B", "B", "N", "N", "N", "N", "N", "N", "N", "N", "B", "B", "B", "B", "B", "B", "B", "B", "N", "N", "N", "N", "N", "N", "N", "N", "B", "B", "B", "B", "B", "B", "B", "B", "N", "N", "N", "N", "N", "N", "N", "N", "B", "B", "B", "B", "B", "B", "B", "B", "N", "N", "N", "N", "N", "N", "N", "N", "B", "B", "B", "B", "B", "B", "B", "B", "N", "N", "N", "N", "N", "N", "N", "N", "B", "B", "B", "B", "B", "B", "B", "B", "N", "N", "N", "N", "N", "N", "N", "N", "B", "B", "B", "B", "B", "B", "B", "B", "N", "N", "N", "N", "N", "N", "N", "N", "B", "B", "B", "B", "B", "B", "B", "B", "N", "N", "N", "N", "N", "N", "N", "N", "B", "B", "B", "B", "B", "B", "B", "B", "N", "N", "N", "N", "Re", "Re", "Re", "Re", "Re", "Re", "Re", "Re", "Re", "Re", "Re", "Re", "Re", "Re", "Re", "Re", "Re", "Re", "Re", "Re", "Re", "Re", "Re", "Re", "Re", "Re", "Re", "Re", "Re", "Re", "Re", "Re"], "cartesian_positions_angstrom": [[-3.924, -7.53, -13.955], [-4.557, -4.982, -13.875], [-5.302, -2.416, -13.765], [-3.212, -10.136, -13.875], [-6.492, -6.902, -13.603], [-5.791, -9.437, -13.563], [-2.037, -4.279, -13.591], [-2.774, -1.68, -13.515], [-2.975, -5.988, -11.87], [-2.568, -8.632, -11.88], [-3.829, -3.306, -11.679], [-4.974, -7.853, -11.414], [-5.511, -5.295, -11.455], [-1.311, -2.862, -11.347], [-2.529, -0.643, -11.0], [-4.938, -0.764, -10.93], [-2.544, -4.448, -10.174], [-5.105, -3.838, -9.963], [-2.535, -9.115, -9.885], [-5.085, -9.098, -9.854], [-5.153, -6.476, -9.869], [-2.6, -6.053, -9.852], [-1.205, -1.235, -9.052], [-3.866, -3.838, -9.049], [-3.889, -1.219, -9.007], [-1.238, -3.848, -9.032], [-6.386, -8.974, -9.025], [-3.797, -8.989, -9.022], [-6.416, -6.376, -9.019], [-3.871, -6.357, -9.015], [-3.817, -2.536, -8.192], [-1.273, -2.541, -8.181], [-3.82, -7.668, -8.138], [-6.41, -7.665, -8.134], [-6.365, -5.095, -8.086], [-3.873, -5.087, -8.094], [-1.264, -0.02, -8.093], [-3.821, -0.007, -8.081], [-2.55, -2.545, -7.255], [-5.106, -2.542, -7.24], [-5.111, -7.672, -7.236], [-2.563, -5.101, -7.218], [-2.558, -7.676, -7.227], [-2.545, -0.015, -7.204], [-5.104, -0.007, -7.198], [-5.113, -5.1, -7.188], [-5.108, -1.285, -6.316], [-2.55, -3.816, -6.332], [-5.109, -8.948, -6.317], [-2.556, -1.293, -6.32], [-5.105, -3.807, -6.32], [-2.567, -6.388, -6.323], [-5.12, -6.396, -6.314], [-2.554, -8.949, -6.308], [-3.832, -1.289, -5.411], [-1.281, -1.289, -5.413], [-3.827, -3.831, -5.418], [-6.398, -6.392, -5.422], [-6.386, -8.938, -5.416], [-1.273, -3.828, -5.419], [-3.832, -8.942, -5.418], [-3.84, -6.396, -5.42], [-1.28, -5.112, -4.519], [-1.28, -0.003, -4.517], [-3.833, -0.002, -4.519], [-3.834, -5.115, -4.518], [-6.389, -7.663, -4.512], [-3.835, -7.669, -4.511], [-3.832, -2.562, -4.511], [-1.282, -2.56, -4.512], [-5.113, -10.221, -3.614], [-5.112, -7.664, -3.611], [-5.112, -5.108, -3.615], [-2.556, -10.221, -3.615], [-2.557, -7.665, -3.612], [-2.556, -5.109, -3.615], [-2.556, -2.556, -3.608], [-5.112, -2.556, -3.611], [-5.11, -8.942, -2.71], [-5.11, -6.387, -2.71], [-5.11, -3.832, -2.71], [-2.555, -8.942, -2.71], [-2.555, -6.387, -2.71], [-2.555, -3.832, -2.71], [-2.555, -1.278, -2.71], [-5.11, -1.278, -2.71], [-1.278, -1.278, -1.807], [-3.832, -8.942, -1.807], [-3.832, -6.387, -1.807], [-3.832, -1.278, -1.807], [-6.387, -8.942, -1.807], [-6.387, -6.387, -1.807], [-1.278, -3.832, -1.807], [-3.832, -3.832, -1.807], [-1.278, 0.0, -0.903], [-3.832, -7.665, -0.903], [-3.832, -5.11, -0.903], [-3.832, 0.0, -0.903], [-6.387, -7.665, -0.903], [-6.387, -5.11, -0.903], [-1.278, -2.555, -0.903], [-3.832, -2.555, -0.903], [-5.11, -2.555, 0.0], [0.0, 0.0, 0.0], [-2.555, -7.665, 0.0], [-2.555, -2.555, 0.0], [-2.555, 0.0, 0.0], [-5.11, -7.665, 0.0], [-5.11, -5.11, 0.0], [-2.555, -5.11, 0.0], [-5.11, -1.278, 0.903], [-2.555, -8.942, 0.903], [-2.555, -6.387, 0.903], [-2.555, -1.278, 0.903], [-5.11, -8.942, 0.903], [-5.11, -6.387, 0.903], [-5.11, -3.832, 0.903], [-2.555, -3.832, 0.903], [-3.832, -3.832, 1.807], [-3.832, -1.278, 1.807], [-6.387, -8.942, 1.807], [-1.278, -3.832, 1.807], [-1.278, -1.278, 1.807], [-3.832, -8.942, 1.807], [-3.832, -6.387, 1.807], [-6.387, -6.387, 1.807], [-3.832, -2.555, 2.71], [-3.832, 0.0, 2.71], [-6.387, -7.665, 2.71], [-1.278, -2.555, 2.71], [-1.278, 0.0, 2.71], [-3.832, -7.665, 2.71], [-3.832, -5.11, 2.71], [-6.387, -5.11, 2.71], [-2.558, -5.114, 3.616], [-2.557, -2.555, 3.609], [-2.555, -0.0, 3.6], [-5.103, -5.101, 3.617], [-5.109, -2.562, 3.614], [-0.005, 0.005, 3.61], [-2.556, -7.672, 3.612], [-5.107, -7.667, 3.606], [-2.558, -1.276, 4.497], [-5.111, -8.943, 4.496], [-5.121, -1.281, 4.503], [-2.565, -8.941, 4.519], [-5.094, -6.381, 4.514], [-2.551, -3.838, 4.517], [-5.102, -3.83, 4.539], [-2.551, -6.395, 4.524], [-1.294, -1.273, 5.399], [-3.838, -1.277, 5.389], [-6.381, -8.956, 5.395], [-6.364, -6.398, 5.4], [-3.856, -8.945, 5.418], [-1.282, -3.83, 5.424], [-3.828, -6.403, 5.439], [-3.812, -3.827, 5.444], [-6.365, -7.679, 6.275], [-1.312, -2.559, 6.311], [-3.87, -10.202, 6.3], [-3.843, -0.03, 6.285], [-6.354, -5.101, 6.329], [-3.828, -2.527, 6.333], [-3.848, -7.679, 6.364], [-3.798, -5.122, 6.374], [-2.493, -5.26, 7.17], [-2.567, -2.376, 7.209], [-2.585, -10.223, 7.196], [-2.51, -7.716, 7.206], [-5.146, -2.508, 7.212], [-2.59, -0.057, 7.193], [-5.148, -7.65, 7.224], [-5.081, -5.076, 7.289], [-2.389, -8.978, 8.023], [-5.328, -1.254, 8.03], [-2.382, -6.438, 8.032], [-5.071, -3.771, 8.064], [-2.086, -1.291, 9.093], [-5.623, -9.165, 9.187], [-5.706, -6.66, 9.189], [-1.372, -4.103, 9.441], [-3.682, -3.365, 9.541], [-3.28, -6.021, 9.811], [-3.069, -8.648, 9.878], [-4.773, -1.007, 9.949], [-5.232, -5.105, 11.502], [-0.778, -2.579, 11.496], [-4.038, -10.211, 11.642], [-4.72, -7.626, 11.645], [-2.109, -6.994, 11.87], [-3.307, -1.878, 11.909], [-6.576, -9.548, 11.908], [-2.778, -4.432, 11.95], [-5.118, -0.993, 13.743], [-3.23, -8.649, 13.722], [-4.516, -3.535, 13.721], [-3.862, -6.11, 13.764], [-2.612, -0.319, 14.108], [-5.83, -8.0, 14.098], [-1.983, -2.869, 14.085], [-6.419, -5.433, 14.02], [-3.736, -1.976, 15.97], [-6.99, -9.664, 15.905], [-3.082, -4.522, 15.872], [-2.473, -7.099, 15.926], [-1.215, -1.28, 16.28], [-4.429, -8.975, 16.224], [-5.663, -3.844, 16.208], [-5.058, -6.431, 16.248]]}}, {"contact_face": "(10-11)", "contact_strains_percent": [-0.4, -6.1], "area_angstrom2": 39.2, "formula": "B54N54Re36", "electron_barrier_eV": 3.16, "hole_barrier_eV": 2.63, "interface_energy_J_per_m2": 4.46, "rough_electron_barriers_at_the_semiconductors_upper_and_lower_faces_from_the_field_in_its_middle_eV": [3.46, 2.85], "k_mesh": [6, 4, 1], "largest_force_eV_per_angstrom": 0.211, "relaxation_settled": true, "thickest_mixed_layer_angstrom": 0.0, "contact_atoms": 36, "contact_atoms_over_3.6_angstrom_from_the_semiconductors": 24, "structure_from_the_learned_potential": {"lattice_angstrom": [[-5.11, 0.0, 0.0], [-2.555, -7.665, 0.0], [1.817, 0.647, 29.953]], "species": ["Re", "Re", "Re", "Re", "Re", "Re", "Re", "Re", "Re", "Re", "Re", "Re", "N", "N", "N", "B", "B", "B", "B", "B", "B", "N", "N", "N", "N", "N", "N", "B", "B", "B", "B", "B", "B", "N", "N", "N", "N", "N", "N", "B", "B", "B", "B", "B", "B", "N", "N", "N", "N", "N", "N", "B", "B", "B", "B", "B", "B", "N", "N", "N", "N", "N", "N", "B", "B", "B", "B", "B", "B", "N", "N", "N", "N", "N", "N", "B", "B", "B", "B", "B", "B", "N", "N", "N", "N", "N", "N", "B", "B", "B", "B", "B", "B", "N", "N", "N", "N", "N", "N", "B", "B", "B", "B", "B", "B", "N", "N", "N", "N", "N", "N", "B", "B", "B", "B", "B", "B", "N", "N", "N", "Re", "Re", "Re", "Re", "Re", "Re", "Re", "Re", "Re", "Re", "Re", "Re", "Re", "Re", "Re", "Re", "Re", "Re", "Re", "Re", "Re", "Re", "Re", "Re"], "cartesian_positions_angstrom": [[-5.719, -6.163, -11.971], [-1.427, -3.54, -11.832], [-2.442, -1.016, -11.726], [-3.161, -5.523, -11.608], [-3.998, -3.023, -11.593], [-5.027, -0.594, -11.538], [-4.097, -7.122, -9.85], [-5.21, -4.54, -9.812], [-6.606, -6.706, -9.609], [-2.727, -4.328, -9.284], [-1.266, -2.062, -9.15], [-3.882, -1.993, -9.101], [-6.344, -5.194, -8.103], [-1.287, -0.209, -8.012], [-3.84, -0.22, -7.994], [-2.517, -2.498, -7.245], [-5.127, -2.495, -7.23], [-2.484, -5.094, -7.192], [-2.556, -0.071, -7.178], [-5.123, -0.063, -7.176], [-5.23, -5.105, -7.154], [-5.096, -3.812, -6.383], [-2.536, -3.804, -6.352], [-5.088, -6.382, -6.345], [-2.569, -6.381, -6.341], [-5.118, -1.304, -6.246], [-2.554, -1.3, -6.245], [-3.823, -3.822, -5.426], [-3.828, -6.385, -5.414], [-6.391, -6.388, -5.411], [-1.274, -3.818, -5.402], [-3.833, -1.295, -5.374], [-1.276, -1.289, -5.368], [-6.385, -5.106, -4.531], [-3.83, -5.103, -4.535], [-3.832, 0.004, -4.513], [-3.832, -7.66, -4.509], [-3.834, -2.569, -4.502], [-1.278, -2.565, -4.496], [-5.107, -5.106, -3.615], [-5.109, -2.564, -3.597], [-2.553, -5.105, -3.613], [-2.558, -2.566, -3.594], [-2.551, 0.007, -3.607], [-0.0, 0.007, -3.605], [-5.11, -3.832, -2.71], [-5.11, -1.278, -2.71], [-2.555, -3.832, -2.71], [-2.555, -1.278, -2.71], [-5.11, -6.387, -2.71], [-2.555, -6.387, -2.71], [-3.832, -6.387, -1.807], [-3.832, -3.832, -1.807], [-6.387, -6.387, -1.807], [-1.278, -3.832, -1.807], [-1.278, -1.278, -1.807], [-3.832, -1.278, -1.807], [-3.832, -5.11, -0.903], [-3.832, -2.555, -0.903], [-6.387, -5.11, -0.903], [-1.278, -2.555, -0.903], [-1.278, 0.0, -0.903], [-3.832, 0.0, -0.903], [0.0, 0.0, 0.0], [-2.555, -5.11, 0.0], [-2.555, 0.0, 0.0], [-5.11, -5.11, 0.0], [-5.11, -2.555, 0.0], [-2.555, -2.555, 0.0], [-2.555, -6.387, 0.903], [-2.555, -3.832, 0.903], [-5.11, -6.387, 0.903], [-5.11, -3.832, 0.903], [-5.11, -1.278, 0.903], [-2.555, -1.278, 0.903], [-3.832, -1.278, 1.807], [-6.387, -6.387, 1.807], [-1.278, -1.278, 1.807], [-3.832, -6.387, 1.807], [-3.832, -3.832, 1.807], [-1.278, -3.832, 1.807], [-3.832, 0.0, 2.71], [-6.387, -5.11, 2.71], [-1.278, 0.0, 2.71], [-3.832, -5.11, 2.71], [-3.832, -2.555, 2.71], [-1.278, -2.555, 2.71], [-2.548, -2.551, 3.608], [-2.553, 0.002, 3.618], [-5.115, -2.566, 3.612], [-0.001, -0.005, 3.607], [-2.55, -5.107, 3.602], [-5.115, -5.108, 3.616], [-2.557, -6.385, 4.496], [-5.107, -1.289, 4.506], [-2.548, -3.827, 4.505], [-2.549, -1.28, 4.513], [-5.113, -6.384, 4.516], [-5.116, -3.838, 4.521], [-3.825, -3.831, 5.386], [-3.824, -6.396, 5.39], [-3.829, -1.269, 5.396], [-6.402, -6.38, 5.404], [-1.266, -1.292, 5.414], [-1.285, -3.835, 5.437], [-3.819, -5.112, 6.269], [-3.826, -2.552, 6.279], [-1.246, -0.025, 6.298], [-6.402, -7.635, 6.292], [-1.276, -2.558, 6.367], [-6.423, -5.118, 6.365], [-5.104, -7.636, 7.166], [-5.086, -5.129, 7.182], [-5.093, -0.019, 7.21], [-5.069, -2.6, 7.208], [-2.582, -2.502, 7.223], [-2.61, -5.136, 7.242], [-2.72, -1.218, 7.999], [-4.934, -6.385, 8.001], [-4.969, -3.865, 8.012], [-4.505, -1.22, 9.115], [-3.086, -6.528, 9.155], [-3.212, -3.917, 9.151], [-5.885, -3.375, 9.761], [-5.606, -6.093, 9.867], [-2.059, -1.032, 9.903], [-2.34, -5.088, 11.479], [-3.18, -2.579, 11.566], [-6.573, -7.657, 11.589], [-4.031, -7.004, 11.87], [-4.924, -4.492, 11.903], [-5.706, -1.887, 11.947], [-2.552, -0.993, 13.716], [-5.974, -6.09, 13.712], [-1.718, -3.55, 13.719], [-5.154, -0.347, 14.084], [-3.451, -5.481, 14.082], [-4.294, -2.91, 14.058], [-1.112, -1.968, 15.897], [-4.554, -7.103, 15.92], [-5.365, -4.542, 15.897], [-3.706, -1.381, 16.21], [-7.124, -6.498, 16.25], [-2.817, -3.904, 16.198]]}, "structure_relaxed_in_r2scan": {"lattice_angstrom": [[-5.11, 0.0, 0.0], [-2.555, -7.665, 0.0], [2.023, 0.487, 30.09]], "species": ["Re", "Re", "Re", "Re", "Re", "Re", "Re", "Re", "Re", "Re", "Re", "Re", "N", "N", "N", "B", "B", "B", "B", "B", "B", "N", "N", "N", "N", "N", "N", "B", "B", "B", "B", "B", "B", "N", "N", "N", "N", "N", "N", "B", "B", "B", "B", "B", "B", "N", "N", "N", "N", "N", "N", "B", "B", "B", "B", "B", "B", "N", "N", "N", "N", "N", "N", "B", "B", "B", "B", "B", "B", "N", "N", "N", "N", "N", "N", "B", "B", "B", "B", "B", "B", "N", "N", "N", "N", "N", "N", "B", "B", "B", "B", "B", "B", "N", "N", "N", "N", "N", "N", "B", "B", "B", "B", "B", "B", "N", "N", "N", "N", "N", "N", "B", "B", "B", "B", "B", "B", "N", "N", "N", "Re", "Re", "Re", "Re", "Re", "Re", "Re", "Re", "Re", "Re", "Re", "Re", "Re", "Re", "Re", "Re", "Re", "Re", "Re", "Re", "Re", "Re", "Re", "Re"], "cartesian_positions_angstrom": [[-5.782, -6.118, -12.003], [-1.488, -3.497, -11.86], [-2.494, -0.946, -11.771], [-3.26, -5.482, -11.678], [-4.047, -2.963, -11.638], [-5.051, -0.536, -11.654], [-4.09, -7.134, -9.882], [-5.264, -4.507, -9.87], [-6.646, -6.627, -9.616], [-2.779, -4.349, -9.322], [-1.264, -2.014, -9.162], [-3.88, -1.986, -9.157], [-6.337, -5.168, -8.128], [-1.302, -0.184, -8.035], [-3.858, -0.184, -8.038], [-2.505, -2.511, -7.251], [-5.16, -2.498, -7.237], [-2.51, -5.088, -7.213], [-2.578, -0.069, -7.21], [-5.142, -0.062, -7.206], [-5.244, -5.101, -7.155], [-5.108, -3.815, -6.372], [-2.545, -3.809, -6.346], [-5.103, -6.38, -6.35], [-2.57, -6.382, -6.35], [-5.124, -1.299, -6.263], [-2.564, -1.3, -6.271], [-3.831, -3.82, -5.432], [-3.836, -6.385, -5.432], [-6.4, -6.388, -5.424], [-1.287, -3.817, -5.41], [-3.841, -1.293, -5.395], [-1.288, -1.285, -5.384], [-6.393, -5.107, -4.527], [-3.838, -5.107, -4.53], [-3.832, 0.007, -4.516], [-3.836, -7.656, -4.51], [-3.837, -2.562, -4.509], [-1.278, -2.562, -4.499], [-5.115, -5.107, -3.616], [-5.11, -2.562, -3.605], [-2.562, -5.107, -3.614], [-2.562, -2.562, -3.606], [-2.556, 0.005, -3.609], [-0.002, 0.004, -3.612], [-5.11, -3.832, -2.71], [-5.11, -1.278, -2.71], [-2.555, -3.832, -2.71], [-2.555, -1.278, -2.71], [-5.11, -6.387, -2.71], [-2.555, -6.387, -2.71], [-3.832, -6.387, -1.807], [-3.832, -3.832, -1.807], [-6.387, -6.387, -1.807], [-1.278, -3.832, -1.807], [-1.278, -1.278, -1.807], [-3.832, -1.278, -1.807], [-3.832, -5.11, -0.903], [-3.832, -2.555, -0.903], [-6.387, -5.11, -0.903], [-1.278, -2.555, -0.903], [-1.278, 0.0, -0.903], [-3.832, 0.0, -0.903], [0.0, 0.0, 0.0], [-2.555, -5.11, 0.0], [-2.555, 0.0, 0.0], [-5.11, -5.11, 0.0], [-5.11, -2.555, 0.0], [-2.555, -2.555, 0.0], [-2.555, -6.387, 0.903], [-2.555, -3.832, 0.903], [-5.11, -6.387, 0.903], [-5.11, -3.832, 0.903], [-5.11, -1.278, 0.903], [-2.555, -1.278, 0.903], [-3.832, -1.278, 1.807], [-6.387, -6.387, 1.807], [-1.278, -1.278, 1.807], [-3.832, -6.387, 1.807], [-3.832, -3.832, 1.807], [-1.278, -3.832, 1.807], [-3.832, 0.0, 2.71], [-6.387, -5.11, 2.71], [-1.278, 0.0, 2.71], [-3.832, -5.11, 2.71], [-3.832, -2.555, 2.71], [-1.278, -2.555, 2.71], [-2.552, -2.556, 3.617], [-2.555, 0.004, 3.615], [-5.112, -2.557, 3.618], [0.0, 0.001, 3.611], [-2.552, -5.107, 3.611], [-5.113, -5.107, 3.619], [-2.553, -6.383, 4.503], [-5.111, -1.281, 4.511], [-2.544, -3.831, 4.518], [-2.551, -1.274, 4.513], [-5.114, -6.384, 4.518], [-5.11, -3.834, 4.526], [-3.819, -3.829, 5.404], [-3.823, -6.389, 5.401], [-3.834, -1.268, 5.404], [-6.404, -6.377, 5.419], [-1.272, -1.28, 5.422], [-1.278, -3.829, 5.448], [-3.815, -5.113, 6.284], [-3.82, -2.548, 6.289], [-1.272, -0.019, 6.305], [-6.411, -7.636, 6.308], [-1.27, -2.55, 6.368], [-6.403, -5.109, 6.368], [-5.127, -7.646, 7.203], [-5.067, -5.13, 7.215], [-5.125, 0.004, 7.204], [-5.057, -2.594, 7.223], [-2.574, -2.485, 7.214], [-2.593, -5.104, 7.235], [-2.736, -1.244, 8.039], [-4.959, -6.396, 8.031], [-4.93, -3.849, 8.049], [-4.548, -1.203, 9.149], [-3.14, -6.598, 9.174], [-3.145, -4.052, 9.206], [-5.92, -3.388, 9.745], [-5.715, -6.116, 9.872], [-2.098, -1.106, 9.945], [-2.353, -5.142, 11.638], [-3.173, -2.583, 11.644], [-6.565, -7.684, 11.667], [-4.052, -7.088, 11.931], [-4.886, -4.546, 11.815], [-5.682, -1.935, 12.022], [-2.483, -1.048, 13.781], [-5.888, -6.105, 13.755], [-1.629, -3.604, 13.789], [-5.055, -0.403, 14.138], [-3.408, -5.548, 14.139], [-4.261, -2.979, 14.098], [-1.018, -2.01, 15.949], [-4.45, -7.175, 15.985], [-5.255, -4.6, 16.002], [-3.64, -1.501, 16.317], [-6.987, -6.584, 16.293], [-2.717, -3.99, 16.273]]}}], "run_times": ["structure search with the learned potential PET-MAD, 3 runs (144 to 216 atoms): 631 to 1,163 s each on 16 vCPUs (AMD EPYC, Intel Xeon).", "r²SCAN relaxation in our DFT code, 2 runs (144 to 210 atoms): 297 to 497 s each on 16 vCPUs (AMD EPYC, Intel Xeon).", "r²SCAN single point in our DFT code (210 atoms): 988 s on 16 vCPUs (AMD EPYC).", "r²SCAN single point in our DFT code (144 atoms): 116 s on 16 vCPUs (Intel Xeon)."]}